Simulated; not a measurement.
{"formula": "Ti3Ta3Sn2", "space_group": "R32", "property": "Bader charges", "method": {"name": "r²SCAN, with Bader's analysis of the density", "program": "our DFT code", "known_error": "In our tests on over 100 crystals, our DFT code's and VASP's mean charges of an element differed by 0.01 e in the median, and by about 0.3 e at most, in perchlorates, where our DFT code's match a calculation with all the electrons."}, "notes": ["A Bader charge is not an oxidation state: in a salt it's usually smaller, and in an alloy it also counts how the atoms share the space.", "Our own script averages the atoms' charges, and gives any maximum of the density on a bond between two like atoms of a non-metal or metalloid to those atoms.", "Electrons between the atoms, as in an electride, count as an atom's unless the density has a maximum there.", "The values leave out spin–orbit coupling."], "caution": "The crystal's structure or ground state is in some doubt; see the notes after the results.", "structure": {"cell": {"a": 7.398, "c": 9.222}, "sites": [["Ti", "9d", 0.7423, 0, 0], ["Ta", "9e", 0.2374, 0, 0.5], ["Sn", "6c", 0, 0, 0.2418]], "relaxed_in": "r²SCAN", "starting_structure": "a calculated one from the Open Quantum Materials Database"}, "values": {"mean_charges_e": {"Ti": 1.02, "Ta": -0.18, "Sn": -1.26}, "mean_basin_volumes_Å3": {"Ti": 11.8, "Ta": 20.4, "Sn": 24.4}}, "ground_state": {"method": "r²SCAN", "program": "our DFT code", "energy_above_hull_meV_per_atom": 64, "magnetic_order": "ferromagnetic"}, "notes_on_the_results": {"notes": ["The remaining notes are on the crystal's structure and ground state.", "DFT often gives a metal weak moments that the real one lacks, so this one's may not be real."]}, "run_times": {"this_property": ["Our DFT code, r²SCAN single point with Bader charges (8 atoms, 864 k-points, spin-polarised): 70 s on 16 vCPUs (Intel Xeon)."]}}